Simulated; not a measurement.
{"formula": "Pb2ZrTiO6", "space_group": "R3m", "property": "a dopant's or impurity's charge states, levels and formation energy", "of": {"defect": "Br on O's site", "site": ["O", "9b", 0.1667, 0.8333, 0.2936]}, "series": ["Guests on O's site in Pb2ZrTiO6 (R3m)", "Br on O's site in different crystals"], "results": {"r²SCAN": {"method": {"name": "r²SCAN supercell at one k-point, searched from several starting structures in PBEsol, corrected for its size, and set against HSE06's band edges, with the energies of the states that are stable or nearly so from a larger supercell of 130 atoms", "program": "VASP 6.6.1 for the supercells and the alignment of the band edges, and our DFT code for the host's permittivities, gap in HSE06 and competing phases, with our own scripts for the search, the relaxations and the size correction", "known_error": "As it's run here, 16 levels of single donors were 0.12 eV from measured ones on average, or 39% of their mean depth. It gave no value for 4 more, which may be the harder ones. The tests of the method as it's run here weren't blind: the calculation, and our rules for which values count, were refined after results on those cases had been seen, though nothing was fitted to them. With earlier builds and no larger supercell, a blind test missed our pass mark on 20 donors, whose depths were 0.15 eV from measured ones on average (75% of the mean depth). Formation energies were checked only for 8 interstitial 3d metals in Si, and were 0.43 eV (16%) from measured ones on average, and mostly too low.", "formation_energies": "They are VASP's, all lowered by 0.14 eV, which is our DFT code's difference from it on single points at a charge of +1, each with its own elements. That is because VASP's PAW files here are lighter."}, "values": {"host_band_gap_in_HSE06_eV": 3.88, "stable_charges": [1], "further_charges_may_be_stable": true, "transition_levels": [], "formation_energy_with_fermi_level_at_valence_band_top_eV": {"+1": 1.11}, "formation_energy_with_fermi_level_in_mid_gap_eV": 3.05, "growth_for_these_energies": {"favours_the_defect": "most", "chemical_potentials_from_elements_at_0_K_eV": {"Br": -1.92, "O": -2.49}, "in_equilibrium_with": ["the phases into which the crystal would decompose, in its place", "elemental Pb", "solid PbO from the Materials Project", "solid Pb₁₃O₁₀Br₆ from the Materials Project"]}}, "bader_charges": {"method": "Bader's partition of r²SCAN's density in our DFT code, on VASP's structures and spins, in units of e. They are usually much smaller than formal charges.", "by_the_cell's_charge": {"+1": {"guest": -0.62, "atom_that_it_replaces": -1.29, "nearest_neighbours": [{"element": "Zr", "count": 1, "mean_charge": 2.59, "in_the_perfect_crystal": 2.64}, {"element": "Ti", "count": 1, "mean_charge": 2.3, "in_the_perfect_crystal": 2.35}, {"element": "O", "count": 1, "mean_charge": -1.29, "in_the_perfect_crystal": -1.29}]}}}, "second_code": {"method": "Our DFT code repeated the stable states in r²SCAN as single points on VASP's structures and spins, with its own PAW files and its own energies of the elements. It then searched each for a lower electronic state, with the spin free and the atoms held. The structures, the band edges, any change in a larger supercell and any hydrogen-like estimate are taken from the first calculation, so those aren't checked. For a localised carrier only the closed shell at its structure was repeated, since its energy is taken from that.", "formation_energy_from_the_elements_in_mid_gap": {"VASP_eV": 3.77, "dft_eV": 3.63, "difference_as_percent": -3.7}, "search_by_charge": {"+1": "It found no state more than 0.05 eV lower."}}}, "HSE06": {"method": {"name": "HSE06 supercell at one k-point, with the atoms relaxed from where r²SCAN left them after a search in PBEsol, and corrected for its size, with r²SCAN's changes of energy in a larger supercell of 130 atoms", "program": "Our DFT code, after the semilocal runs in VASP 6.6.1, with our own scripts for the search, the relaxations and the size correction", "known_error": "As it's run here, 19 levels of single donors were 0.10 eV from measured ones on average, or 32% of their mean depth. It gave no value for 1 more, which may be the harder ones. The tests of the method as it's run here weren't blind: the calculation, and our rules for which values count, were refined after results on those cases had been seen, though nothing was fitted to them. With an earlier build of VASP, no larger supercell and the atoms held, a blind test missed our pass mark on 20 donors, whose depths were 0.13 eV from measured ones on average (59% of the mean depth)."}, "values": {"host_band_gap_eV": 3.92, "stable_charges": null, "transition_levels": [{"charges": "+1/0", "above_valence_band_eV": null, "below_conduction_band_eV": null}]}}, "DD-RSH-CAM": {"method": {"name": "DD-RSH-CAM supercell at one k-point, with the atoms relaxed from where r²SCAN left them after a search in PBEsol, and corrected for its size, with r²SCAN's changes of energy in a larger supercell of 130 atoms", "program": "Our DFT code, after the semilocal runs in VASP 6.6.1, with our own scripts for the search, the relaxations and the size correction", "known_error": "As it's run here, 20 levels of single donors were 0.15 eV from measured ones on average, or 50% of their mean depth, and mostly too deep. The tests of the method as it's run here weren't blind: the calculation, and our rules for which values count, were refined after results on those cases had been seen, though nothing was fitted to them. With an earlier build of VASP, no larger supercell and the atoms held, a blind test missed our pass mark on 17 donors, whose depths were 0.19 eV from measured ones on average (79% of the mean depth)."}, "values": {"host_band_gap_eV": 4.42, "stable_charges": null, "transition_levels": [{"charges": "+1/0", "above_valence_band_eV": null, "below_conduction_band_eV": null}]}}}, "agreement": "This defect has settled charges or levels only in r²SCAN, so no other functional confirms them.", "formation_energy_from_the_elements_in_mid_gap": {"about": "The guest comes from its element at 0 K, and any atom that it replaces returns to its own, so no compound limits their chemical potentials. The Fermi level is in the middle of HSE06's gap, and each method has its own lowest charge there. The elements have r²SCAN's structures and magnetic orders in each method, but for weak moments and moves worth under 0.05 eV, and any change that r²SCAN found in a larger supercell is added in each. Unless it's noted otherwise, the r²SCAN and rev-vdW-DF2 values are VASP's, shifted by our DFT code's difference from it on single points in r²SCAN. The HSE06 value comes from the same code and supercells as its levels, with no dispersion forces. The rev-vdW-DF2 value comes from single points in VASP on r²SCAN's structures and spins, at each charge within 0.5 eV of the lowest in r²SCAN. HSE06's and rev-vdW-DF2's formation energies haven't been checked against measurements.", "r²SCAN": {"program": "VASP, shifted towards our DFT code", "charge": 1, "energy_eV": 3.63}, "HSE06": {"program": "our DFT code", "charge": 1, "energy_eV": 3.39, "by_charge_with_fermi_level_at_valence_band_top_eV": {"+1": 1.43}}, "rev-vdW-DF2": {"program": "VASP, shifted towards our DFT code", "charge": 1, "energy_eV": 3.67}, "agreement": {"on_the_sign": "they agree", "spread_eV": 0.28, "spread_as_percent_of_the_mean_size": 8}}, "explaining_quantities": {"about": "These are for the first supercell, and the charges that came out stable, except those whose energy is only an estimate. Each functional relaxes from the last one's structure, and stops once it's predicted to gain under 8 meV more (16 in r²SCAN, after its first step), so distances may be a few hundredths of an Å off its own minimum, or still the last one's. One k-point can split bonds that should be equal, by as much as 6% for a soft centre in a narrow gap, and so a splitting of that size doesn't show a real distortion. A guest's move off its site may be false too. Orbitals are Kohn–Sham ones at the supercell's one k-point, which misses the band edges, and count from that functional's own valence-band top with no correction for the cell's charge, so they aren't transition levels. The nearest atoms needn't all be bonded.", "host_band_edges_on_r²SCAN's_structure_with_the_mean_potentials_aligned": {"r²SCAN": {"valence_band_top_eV": 0.0, "conduction_band_bottom_eV": 2.99}, "HSE06": {"valence_band_top_eV": -0.43, "conduction_band_bottom_eV": 3.45}}, "host_static_permittivity_in_r²SCAN_principal_values": [30.0, 177.4, 177.4], "r²SCAN": {"moments_and_shares": "within VASP's atomic spheres", "nearest_atoms_of_the_replaced_atom_Å": {"Ti": [1.9], "Zr": [2.2]}, "by_charge": {"+1": {"nearest_atoms_Å": {"Ti": [2.43], "Zr": [2.58], "O": [2.95, 2.98, 3.0], "Pb": [3.02]}, "guest_off_its_site_Å": 0.39, "largest_move_of_a_host_atom_Å": 0.56, "the_cell's_moment_μB": 0, "highest_filled_orbital": {"eV": -0.16, "percent_on_the_guest": 8}, "lowest_empty_orbital": {"eV": 2.99, "percent_on_the_guest": 0}}, "0": {"is_settled": false, "nearest_atoms_Å": {"Ti": [2.41], "Zr": [2.57], "O": [2.98]}, "guest_off_its_site_Å": 0.39, "largest_move_of_a_host_atom_Å": 0.52, "percent_of_the_trapped_carrier_on_the_guest": 2}}}, "HSE06": {"moments_and_shares": "Hirshfeld's and Voronoi's, in our DFT code", "nearest_atoms_of_the_replaced_atom_Å": {"Ti": [1.88], "Zr": [2.22]}, "by_charge": {"+1": {"is_settled": false, "nearest_atoms_Å": {"Ti": [2.44], "Zr": [2.59], "O": [2.94, 2.99, 3.0, 3.04], "Pb": [3.03]}, "guest_off_its_site_Å": 0.35, "largest_move_of_a_host_atom_Å": 0.59, "the_cell's_moment_μB": 0, "highest_filled_orbital": {"eV": -0.14, "percent_on_the_guest": 9}, "lowest_empty_orbital": {"eV": 3.95, "percent_on_the_guest": 1}}, "0": {"is_settled": false, "nearest_atoms_Å": {"Ti": [2.4], "Zr": [2.58], "O": [2.98]}, "guest_off_its_site_Å": 0.36, "largest_move_of_a_host_atom_Å": 0.53, "the_cell's_moment_μB": 1, "moment_on_the_guest_μB": 0.03, "highest_filled_orbital": {"eV": 2.4, "percent_on_the_guest": 3}, "lowest_empty_orbital": {"eV": 4.02, "percent_on_the_guest": 1}}}}, "DD-RSH-CAM": {"moments_and_shares": "Hirshfeld's and Voronoi's, in our DFT code", "nearest_atoms_of_the_replaced_atom_Å": {"Ti": [1.88], "Zr": [2.23]}, "by_charge": {"+1": {"is_settled": false, "nearest_atoms_Å": {"Ti": [2.44], "Zr": [2.59], "O": [2.95, 3.0, 3.0, 3.03], "Pb": [3.04]}, "guest_off_its_site_Å": 0.32, "largest_move_of_a_host_atom_Å": 0.61, "the_cell's_moment_μB": 0, "highest_filled_orbital": {"eV": -0.11, "percent_on_the_guest": 10}, "lowest_empty_orbital": {"eV": 4.64, "percent_on_the_guest": 1}}, "0": {"is_settled": false, "nearest_atoms_Å": {"Ti": [2.39], "Zr": [2.58]}, "guest_off_its_site_Å": 0.33, "largest_move_of_a_host_atom_Å": 0.53, "the_cell's_moment_μB": 1, "moment_on_the_guest_μB": 0.03, "highest_filled_orbital": {"eV": 1.67, "percent_on_the_guest": 4}, "lowest_empty_orbital": {"eV": 4.72, "percent_on_the_guest": 1}}}}}, "structure": {"host": {"relaxed_in": "r²SCAN", "relaxed_by": "our DFT code", "cell": {"a": 5.734, "c": 14.243}, "sites": [["Pb", "3a", 0, 0, 0], ["Pb", "3a", 0, 0, 0.4975], ["Zr", "3a", 0, 0, 0.7297], ["Ti", "3a", 0, 0, 0.2297], ["O", "9b", 0.1667, 0.8333, 0.2936], ["O", "9b", 0.1768, 0.8232, 0.7988]], "starting_structure": "a calculated one from the Materials Project"}, "defect_in_r²SCAN": {"supercell_vectors_Å": [[5.734, -6.621, -4.748], [-2.867, 8.276, -4.748], [5.734, 6.621, 4.748]], "the_16_nearest_atoms_from_the_guest_by_charge_Å": {"+1": [["Ti", -1.5, 1.0, -1.63], ["Zr", 1.99, -0.97, 1.32], ["O", -2.9, 0.19, -0.51], ["O", 0.12, 1.61, -2.51], ["O", -1.5, 2.57, -0.41], ["Pb", -1.26, -2.75, 0.08], ["O", 0.5, -1.8, 2.39], ["Pb", -1.29, 0.84, 2.64], ["O", 1.91, 0.84, 2.26], ["O", -1.44, -0.67, -2.65], ["O", 3.09, -0.05, -0.27], ["O", 1.77, -2.55, -0.18], ["Pb", 2.03, -0.9, -2.26], ["Pb", 1.99, 2.48, 0.13], ["O", -2.32, -1.61, 2.04], ["O", 0.34, 3.14, 2.14]], "0, not settled": [["Ti", -1.54, 1.0, -1.56], ["Zr", 1.98, -0.95, 1.33], ["O", -2.94, 0.22, -0.48], ["O", 0.12, 1.6, -2.55], ["Pb", -1.32, -2.74, 0.06], ["O", 3.06, 0.02, -0.25], ["O", 0.52, -1.78, 2.46], ["Pb", -1.32, 0.86, 2.65], ["O", 1.89, 0.86, 2.29], ["O", -1.51, 2.68, -0.37], ["O", 1.81, -2.52, -0.15], ["Pb", 2.02, -0.89, -2.26], ["Pb", 2.0, 2.46, 0.13], ["O", -1.52, -0.66, -2.75], ["O", -2.31, -1.54, 2.05], ["O", 0.36, 3.2, 2.15]]}}}, "notes": {"on all the methods": ["Charges from +1 to −1 were calculated, in a supercell of 60 atoms whose images lie 10.0 Å apart. There, at one mean-value k-point, away from Γ, VASP relaxed 35 defect structures with PBEsol, and then, with r²SCAN, the best at each charge that the defect held. A relaxation stops, often at its first step in the second functional, once it is predicted to gain under 4 meV more in the first or 8 meV in the second (16 after its first step), and that gain is counted. One that runs out of steps may have up to 50 meV left. The size correction (after Kumagai and Oba) uses a static permittivity of 30 to 177 by axis. Of the structures in PBEsol, 12 began from random distortions on the reported site, at a charge of +1. Where PBEsol left other forms near the best there, the lowest few were relaxed in r²SCAN too. That stage found no clearly lower state that is counted. Since the first supercell's size can decide between close structures, one more of them, at a charge of +1, was relaxed in r²SCAN in a larger one too. No clearly lower state came of that. Each of two sites of O had its own search through the charges. The numbers here are for the site O1, on which the defect costs least in r²SCAN, to within 0.05 eV, at a charge of 0.", "At a charge of −1 the extra electrons spread widely from each of the search's usual starting structures that settled in PBEsol, whose conduction band lies too low. So four distorted starting structures were relaxed again at a k-point where that band lies 0.11 eV higher. None gave a settled structure with those electrons localised in the gap. A DX centre isn't ruled out.", "The levels on the other site are only for information, and are from r²SCAN's energies in the first supercell, counted from HSE06's valence-band top. On O2 it costs 0.15 eV more in mid-gap, and has (+1/0) at 3.41 eV.", "Only the nearest neighbours are listed, so longer bonds may be left out.", "An element's sites are numbered in the order in which the structure lists them.", "Every value leaves out spin–orbit coupling, which in r²SCAN narrows the host's gap by 0.03 eV (1%).", "The host was relaxed with its symmetry kept. On a coarser k-mesh that both codes took, VASP's gap with the supercell's PAW files differs from our DFT code's in HSE06 by −0.056 eV (−1.4%), and in DD-RSH-CAM by +0.013 eV (+0.3%). The conduction-band bottom is set by our DFT code's gap, so depths below it from VASP's cells would change by as much against VASP's own.", "DD-RSH-CAM's share of exact exchange comes from the electronic permittivity in r²SCAN, and wasn't made self-consistent. Fitted to the screening in the random-phase approximation on r²SCAN's bands, its inverse range is 1.40 Å⁻¹.", "The search can still miss a lower structure. In 91 settled defects of a random sample, twelve further random starting structures at each charge that they held lowered the least energy at some Fermi level by over 0.1 eV in 11, in r²SCAN's first supercell. The median of those falls was 0.4 eV (17% of the gap), and the largest 1.9 eV. Counting unstable charges too, 27 of 424 states fell by over 0.1 eV. This record's values include no such further random structures.", "To scale any error here, 0.1 eV is 2.6% of this crystal's gap in HSE06. The tests and other runs of ours that the methods' notes cite mostly used earlier builds of the programs."], "on r²SCAN": ["Aligned by the mean electrostatic potential, HSE06's valence-band top lies 0.43 eV below r²SCAN's, and its conduction-band bottom 0.46 eV above r²SCAN's, whose gap is 2.99 eV with the supercell's settings. Unless it is said below, a deep level stays put while those edges move, so its depth changes by that edge's shift.", "With r²SCAN, VASP also relaxed the states that are stable or nearly so in a larger supercell, of 130 atoms whose images lie 12.8 Å apart, and corrected them likewise. That changed their energies by +0.02 eV at +1 and 0.00 eV at 0 with the electron trapped. The results include those changes, while the structures and the relaxation that follows a capture are the first cell's. Any other charge takes the change of the nearest one that was repeated without a trapped carrier. Counting from the valence-band top, the first cell alone gave (+1/0) at 3.38 eV. Not all of that is settled.", "It isn't known whether the defect can turn negative.", "At a charge of +1, it has 1 Ti at 2.43 Å, 1 Zr at 2.58 Å and 1 O at 2.95 Å, where O had 1 Ti at 1.89 Å, 1 Zr at 2.21 Å and 1 O at 2.87 Å, and lies 0.4 Å off the site. At a charge of 0 the defect has the localised electron. 81% of its orbital is on one Ti. The Ti's 5 bonds to O, of 1.79 to 1.99 Å, change by between −0.03 and +0.10 Å, and its bond to Br, of 2.43 Å, shortens by 0.02 Å. Farther out, one Pb at 3.32 Å moves most, by 0.22 Å.", "These energies put the crystal 31 meV per atom above its competing phases of other formulas, so it is taken as level with them, which narrows the chemical potentials' range or fixes them.", "The following capture's numbers are only for information, and aren't settled, since the energy of one of its two charges isn't. At a charge of 0 the defect can capture a hole from the valence-band top, which frees 3.35 eV. The atoms then move, by 4.2 amu^½ Å in mass-weighted distance, and give 0.67 eV to phonons, so the emission peaks at 2.68 eV. Of that relaxation, 0.29 eV is the correction for the cell's size, mostly for the ions' polarisation beyond it. The motion and its forces are only those within the cell. By the forces that set off that motion, the phonons' mean energy is 78 meV, and so the Huang–Rhys factor is 8.6. That makes the band 0.54 eV wide at half its height in the cold, and 0.57 eV at 300 K. The two states' parabolas cross 2.7 eV up, which is the classical barrier to capture without light. Any error in HSE06's gap passes into these energies.", "An electron traps itself beside it by 0.53 eV, and in the perfect crystal by 0.39 eV, so the defect hardly binds it, and the energy and levels at a charge of 0 aren't counted.", "These numbers aren't settled, and are only for information. With the Fermi level at the valence-band top, the formation energy came out at 4.46 eV at a charge of 0. A localised carrier's energy is from an orbital of the distorted cell without it, and moves with its band edge from r²SCAN to HSE06. Counted from the valence-band top, the runs put the level (+1/0) at 3.35 eV.", "Br₂ and O₂ are taken as no richer than at 1000 K and 1 bar, and all else is at 0 K.", "The supercell's shape and volume were held, and the strain around this Br reaches its images, so the formation energies may be too high or too low.", "In such a compound of Pb and Ti, HSE06's gap may be too wide as well as too narrow, and the levels' depths err with it. The edges' error also passes into the formation energies of charged states, and of those with a shallow or localised carrier.", "The chemical potentials rest on energies at 0 K in r²SCAN, by our DFT code, of the elements, the host and any competing phases, each relaxed within its symmetry and searched for lower magnetic states in small cells. Those phases were picked from lists of known and predicted crystals by earlier calculations and learned potentials' estimates, so one may have been missed. Unmeasured cells that seem to be only the host with a little of the guest weren't counted."], "on HSE06": ["Our DFT code then relaxed the perfect cell and two of the defect's structures in HSE06, on the same lattice. The perfect cell's atoms moved by up to 0.04 Å, which gained 0.07 eV, and the defect's structures were given the same moves beforehand. The valence-band top and the gap of 3.92 eV are HSE06's by our DFT code for the crystal's own cell, whose atoms were relaxed likewise, but on a k-mesh and with its symmetry kept. That widened the gap by 0.04 eV.", "The study in r²SCAN has these doubts. An electron traps itself beside it by 0.53 eV, and in the perfect crystal by 0.39 eV, so the defect hardly binds it, and the energy and levels at a charge of 0 aren't counted. The hybrid started only from its structures, so a level beside a charge of 0 isn't settled here either.", "At each structure's end our DFT code searched for a lower electronic state, with the net spin free. The atoms were held in that search, so it can miss a state that is lower only once they have moved. For the states that count it found none more than 0.03 eV lower.", "With r²SCAN, VASP also relaxed the states that are stable or nearly so in a larger supercell, of 130 atoms whose images lie 12.8 Å apart, and corrected them likewise. That changed their energies by +0.02 eV at +1 and 0.00 eV at 0. HSE06 wasn't run in that cell, and its energies at those charges are given the same changes. Any other charge takes the change of the nearest one that was repeated without a trapped carrier. Where its own electron is spread and not trapped, that state takes the change of the one without it.", "As the Fermi level rises through the gap, the defect's charge seems to go from +1 to 0. (+1/0) isn't settled, and came out 3.24 eV above the valence-band top and 0.68 eV below the conduction-band bottom. No negative state was found to be stable in the gap (but no starting structure put a second electron into the first one's distortion).", "Counting from the valence-band top, the study from r²SCAN's energies, in HSE06's gap of 3.88 eV on r²SCAN's structure, has (+1/0) at 3.35 eV. That study's energy at a charge of 0 isn't plain r²SCAN's, whose self-interaction tends to spread a carrier. The trapped electron's energy is taken from its orbital, as calculated in the same structure without that carrier. Not all of that study's levels are settled.", "At a charge of +1, it has 1 Ti at 2.44 Å, 1 Zr at 2.59 Å and 1 O at 2.94 Å, where O had 1 Ti at 1.87 Å, 1 Zr at 2.23 Å and 1 O at 2.86 Å, and lies 0.4 Å off the site. At a charge of 0, with one unpaired electron and 80% of the atoms' spin on one Ti, it has 1 Ti at 2.40 Å and 1 Zr at 2.58 Å, where O had 1 Ti at 1.87 Å and 1 Zr at 2.23 Å, and lies 0.4 Å off the site.", "The defect's own relaxation in HSE06 gained 0.07 eV at +1 and 0.07 eV at 0. With self-interaction taken out, the study in r²SCAN traps an electron 0.53 eV from the conduction-band bottom, at a charge of 0. Methods can differ by half an eV or more on such a carrier, even on one structure.", "The following capture's numbers are only for information, and aren't settled, since its level isn't. At a charge of 0 the defect can capture a hole from the valence-band top, which frees 3.24 eV. The atoms then move, by 4.3 amu^½ Å in mass-weighted distance, and give 0.91 eV to phonons, so the emission peaks at 2.33 eV. Of that relaxation, 0.32 eV is the correction for the cell's size, mostly for the ions' polarisation beyond it. The motion and its forces are only those within the cell. By the forces that set off that motion, the phonons' mean energy is 77 meV, and so the Huang–Rhys factor is 12. That makes the band 0.62 eV wide at half its height in the cold, and 0.66 eV at 300 K. The two states' parabolas cross 1.5 eV up, which is the classical barrier to capture without light. Any error in HSE06's gap passes into these energies.", "In such a compound of Pb and Ti, HSE06's gap may be too wide as well as too narrow, and the levels' depths err with it."], "on DD-RSH-CAM": ["Our DFT code then relaxed the perfect cell and two of the defect's structures in DD-RSH-CAM, on the same lattice. The perfect cell's atoms moved by up to 0.06 Å, which gained 0.17 eV, and the defect's structures were given the same moves beforehand. The valence-band top and the gap of 4.42 eV are DD-RSH-CAM's by our DFT code for the crystal's own cell, whose atoms were relaxed likewise, but on a k-mesh and with its symmetry kept. That widened the gap by 0.05 eV. DD-RSH-CAM's share of exact exchange falls from 100% at short range to 16% at long range, which is the inverse of the crystal's electronic permittivity, and is half way between at 0.3 Å. Where a band edge is made of d levels whose shell isn't full, DD-RSH-CAM's gap can be far too wide: by 1 to 3 eV in the monoxides from MnO to NiO (Liu et al., 2020, J. Phys.: Condens. Matter 32, 015502). In our tests it is 0.7 eV too wide in TiO₂, whose shell is empty, and in LiCoO₂, whose cobalt has no moment, it is 6.5 eV where HSE06 gives 4.2.", "The study in r²SCAN has these doubts. An electron traps itself beside it by 0.53 eV, and in the perfect crystal by 0.39 eV, so the defect hardly binds it, and the energy and levels at a charge of 0 aren't counted. The hybrid started only from its structures, so a level beside a charge of 0 isn't settled here either.", "At each structure's end our DFT code searched for a lower electronic state, with the net spin free. The atoms were held in that search, so it can miss a state that is lower only once they have moved. For the states that count it found none more than 0.03 eV lower.", "With r²SCAN, VASP also relaxed the states that are stable or nearly so in a larger supercell, of 130 atoms whose images lie 12.8 Å apart, and corrected them likewise. That changed their energies by +0.02 eV at +1 and 0.00 eV at 0. DD-RSH-CAM wasn't run in that cell, and its energies at those charges are given the same changes. Any other charge takes the change of the nearest one that was repeated without a trapped carrier. Where its own electron is spread and not trapped, that state takes the change of the one without it.", "As the Fermi level rises through the gap, the defect's charge seems to go from +1 to 0. (+1/0) isn't settled, and came out 3.30 eV above the valence-band top and 1.12 eV below the conduction-band bottom. No negative state was found to be stable in the gap (but no starting structure put a second electron into the first one's distortion).", "Counting from the valence-band top, the study from r²SCAN's energies, in HSE06's gap of 3.9 eV, has (+1/0) at 3.35 eV. That puts (+1/0) 0.53 eV below HSE06's conduction-band bottom. That study's energy at a charge of 0 isn't plain r²SCAN's, whose self-interaction tends to spread a carrier. The trapped electron's energy is taken from its orbital, as calculated in the same structure without that carrier. Not all of that study's levels are settled.", "At a charge of +1, it has 1 Ti at 2.44 Å, 1 Zr at 2.59 Å and 1 O at 2.95 Å, where O had 1 Ti at 1.87 Å, 1 Zr at 2.24 Å and 1 O at 2.86 Å, and lies 0.3 Å off the site. At a charge of 0, with one unpaired electron and 82% of the atoms' spin on one Ti, it has 1 Ti at 2.39 Å and 1 Zr at 2.58 Å, where O had 1 Ti at 1.87 Å and 1 Zr at 2.24 Å, and lies 0.3 Å off the site.", "The defect's own relaxation in DD-RSH-CAM gained 0.15 eV at +1 and 0.19 eV at 0. With self-interaction taken out, the study in r²SCAN traps an electron 0.53 eV from the conduction-band bottom, at a charge of 0. Methods can differ by half an eV or more on such a carrier, even on one structure.", "The following capture's numbers are only for information, and aren't settled, since its level isn't. At a charge of 0 the defect can capture a hole from the valence-band top, which frees 3.30 eV. The atoms then move, by 4.5 amu^½ Å in mass-weighted distance, and give 1.07 eV to phonons, so the emission peaks at 2.23 eV. Of that relaxation, 0.31 eV is the correction for the cell's size, mostly for the ions' polarisation beyond it. The motion and its forces are only those within the cell. By the forces that set off that motion, the phonons' mean energy is 79 meV, and so the Huang–Rhys factor is 14. That makes the band 0.68 eV wide at half its height in the cold, and 0.72 eV at 300 K. The two states' parabolas cross 1.2 eV up, which is the classical barrier to capture without light. Any error in DD-RSH-CAM's gap passes into these energies."]}, "run_times": ["HSE06 single point, with a search for lower states, in our DFT code, 2 runs (60 atoms): 201 to 232 s each on 8 vCPUs (AMD EPYC, Intel Xeon).", "HSE06 relaxation, with a search for lower states, in our DFT code, 3 runs (60 atoms): 218 to 1,169 s each on 8 vCPUs (AMD EPYC, Intel Xeon).", "HSE06 band edges of the host in our DFT code (10 atoms): 26 s on 16 vCPUs (AMD EPYC).", "HSE06 relaxation of the host's own cell in our DFT code (10 atoms): 149 s on 8 vCPUs (Intel Xeon).", "HSE06 band edges of the host in our DFT code (10 atoms): 80 s on 8 vCPUs (Intel Xeon).", "DD-RSH-CAM single point, with a search for lower states, in our DFT code, 2 runs (60 atoms): 334 to 562 s each on 8 vCPUs (AMD EPYC, Intel Xeon).", "DD-RSH-CAM relaxation, with a search for lower states, in our DFT code, 4 runs (60 atoms): 348 to 8,073 s each on 8 vCPUs (AMD EPYC, Intel Xeon).", "DD-RSH-CAM band edges of the host in our DFT code (10 atoms): 46 s on 16 vCPUs (AMD EPYC).", "DD-RSH-CAM relaxation of the host's own cell in our DFT code (10 atoms): 126 s on 8 vCPUs (AMD EPYC).", "DD-RSH-CAM band edges of the host in our DFT code (10 atoms): 94 s on 8 vCPUs (AMD EPYC).", "HSE06 single point of a reference in our DFT code, 2 runs (2 to 4 atoms): 10 to 15 s each on 8 vCPUs (AMD EPYC).", "r²SCAN single point, with a search for lower states, in our DFT code, 3 runs (60 atoms): 42 to 54 s each on 8 vCPUs (AMD EPYC).", "r²SCAN single point of a reference in our DFT code, 2 runs (2 to 4 atoms): 4 to 9 s each on 8 vCPUs (AMD EPYC, Intel Xeon)."]}